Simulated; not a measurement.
{"formula": "Sr2CaPd4In3", "space_group": "P-4m2", "property": "relaxed structure and formation energy", "method": {"name": "r²SCAN", "program": "dft", "known_error": "On alloys and other crystals with few anions or none in our tests, it missed measured formation enthalpies by 0.05 eV per atom and volumes by 1.5% on average. Its competing phases and elements may have used any of our builds. Put on one zero, their energies agreed within 0.13 meV per atom in nine of ten, but about one magnetic run in fifty ended in another state."}, "notes": ["A learned potential took the relaxation's first steps, and DFT finished it. No distortion of lower symmetry was looked for, except any that an order of spins or orbitals brings, so the crystal may be unstable against one.", "The hull is built from a list of measured and predicted phases of these elements, in the same method. Most of those were relaxed by a learned potential and then loosely by DFT, which in a few left the potential's cell as it was.", "In our tests the cohesive energies of 22 transition metals missed by 0.4 eV per atom on average, and a compound carries its elements' errors in proportion.", "The states at the Fermi level are averaged over about 0.1 eV.", "A label such as Pd1 counts that element's sites, in the structure's order.", "Our list of phases has no other structure of this formula, so none was compared."], "values": {"formation_energy_eV_per_atom": -0.677, "energy_above_hull_meV_per_atom": 55, "cohesive_energy_eV_per_atom": 3.6, "band_gap_eV": 0.0, "states_at_fermi_level_per_eV_per_atom": 0.57, "unenhanced_sommerfeld_coefficient_mJ_per_K2_per_mol_of_atoms": 1.34, "density_g_per_cm3": 6.69, "volume_Å3_per_atom": 24.47, "magnetic_order": "none", "dimensions_of_bonding": 3, "is_polar": false, "nearest_neighbours_Å": {"Pd–In": 2.67, "Ca–Pd": 2.83, "Sr–Pd": 3.42}, "neighbours": {"Sr": "8 Pd (4 at 3.42 and 4 at 3.63 Å), 7 In (4 at 3.53, 1 at 3.79 and 2 at 3.85 Å) and 2 Ca at 3.85 Å", "Ca": "4 Pd at 2.83 Å, 4 In at 3.32 Å and 4 Sr at 3.85 Å [distorted cuboctahedron]", "Pd1 and Pd2": "4 In at 2.68 Å, 4 Pd at 3.32 Å and 4 Sr at 3.42 Å", "Pd3": "3 In (1 at 2.67 and 2 at 2.83 Å), 2 Ca at 2.83 Å and 4 Sr at 3.63 Å", "In1": "4 Pd at 2.83 Å, 4 Ca at 3.32 Å and 4 Sr at 3.85 Å [distorted cuboctahedron]", "In2": "5 Pd (1 at 2.67 and 4 at 2.68 Å) and 4 Sr at 3.53 Å"}, "lowest_mixture_of_other_formulas": [{"formula": "CaPdIn", "space_group": "Pnma", "share_of_atoms": 0.3, "formation_energy_eV_per_atom": -0.771, "structure_is_from": "the Materials Project"}, {"formula": "SrPd3In2", "space_group": "P6mm", "share_of_atoms": 0.3, "formation_energy_eV_per_atom": -0.719, "structure_is_from": "our own calculations"}, {"formula": "Sr2Pd2In", "space_group": "C2/c", "share_of_atoms": 0.25, "formation_energy_eV_per_atom": -0.71, "structure_is_from": "the Materials Project"}, {"formula": "SrPdIn", "space_group": "Pnma", "share_of_atoms": 0.15, "formation_energy_eV_per_atom": -0.72, "structure_is_from": "the Materials Project"}], "energy_above_that_mixture_meV_per_atom": 55}, "structure": {"cell": {"a": 4.695, "c": 11.1}, "sites": [["Sr", "2g", 0, 0.5, 0.2754], ["Ca", "1a", 0, 0, 0], ["Pd", "1c", 0.5, 0.5, 0.5], ["Pd", "1d", 0, 0, 0.5], ["Pd", "2g", 0, 0.5, 0.8569], ["In", "1b", 0.5, 0.5, 0], ["In", "2g", 0, 0.5, 0.6165]], "relaxed_in": "r²SCAN", "before_relaxation": {"source": "a calculated one from the Alexandria database", "space_group": "P-4m2", "cell": {"a": 4.688, "c": 11.368}, "sites": [["Sr", "2g", 0, 0.5, 0.274], ["Ca", "1a", 0, 0, 0], ["Pd", "1c", 0.5, 0.5, 0.5], ["Pd", "1d", 0, 0, 0.5], ["Pd", "2g", 0, 0.5, 0.8559], ["In", "1b", 0.5, 0.5, 0], ["In", "2g", 0, 0.5, 0.6199]]}}, "notes_on_the_results": {"notes": ["The formation energy is relative to fcc Sr (ferromagnetic in r²SCAN, unlike the real metal; the moments lower that metal by about 8 meV per Sr atom), fcc Ca, fcc Pd (ferromagnetic in r²SCAN, unlike the real metal; the moments lower that metal by about 10 meV per Pd atom) and tetragonal In.", "No lower state came from starting with parallel or opposed spins."]}, "run_times": {"relaxation_and_ground_state": ["The learned potential PET-MAD, first guess at the structure, which DFT may not use (10 atoms): 10 s on 4 vCPUs (Intel Xeon).", "r²SCAN single point, 11 runs: from 14 s (10 atoms, 128 k-points, light settings) to 42 s (20 atoms, 64 k-points, spin-polarised, light settings) on 4 vCPUs (AMD EPYC), summing to 4.5 min.", "r²SCAN single point (20 atoms, 64 k-points, spin-polarised, light settings): 20 s on 16 vCPUs (AMD EPYC).", "r²SCAN relaxation, 2 runs (10 atoms): 17 s (192 k-points, 6 steps) and 21 s (384 k-points, 5 steps) on 16 vCPUs (AMD EPYC).", "r²SCAN single point with band energies (10 atoms, 196 k-points, bands at 101 k-points): 17 s on 16 vCPUs (AMD EPYC).", "Together these used 39 vCPU-minutes."]}}